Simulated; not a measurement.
{"formula": "CuInS2", "space_group": "Pnma", "property": "effective masses", "method": {"name": "r²SCAN without spin–orbit coupling or phonons, as the bare bands' conductivity masses, averaged over each edge's carriers at 300 K", "program": "The DFT code and BoltzTraP2 26.3.1"}, "notes": ["A carrier's mass is the harmonic mean over directions.", "The distance to the next band is the least at one k-point, among the states within 0.1 eV of the edge.", "The remaining notes are on the crystal's structure and ground state.", "r²SCAN puts Cu's and Ag's filled d levels too high, so such a compound's gap is typically 0.6 to 1.1 eV too narrow, and can close."], "caution": "Some of these results are doubtful; see the notes after them.", "structure": {"cell": {"a": 12.884, "b": 3.835, "c": 6.325}, "sites": [["Cu", "4c", 0.0583, 0.25, 0.0708], ["In", "4c", 0.3599, 0.25, 0.0218], ["S", "4c", 0.0353, 0.25, 0.7269], ["S", "4c", 0.2008, 0.25, 0.2727]], "relaxed_in": "r²SCAN", "starting_structure": "a calculated one from the Open Quantum Materials Database"}, "values": {"electron_mass_mₑ": 0.12, "electron_masses_by_direction_mₑ": {"along c": 0.11, "along a": 0.12, "along b": 0.12}, "electron_density_of_states_mass_mₑ": 0.11, "effective_density_of_conduction_states_at_300_K_per_cm3": 9.5e+17, "conduction_bottom_at": "Γ", "distance_to_the_next_conduction_band_eV": 1.38, "hole_mass_mₑ": 1.2, "hole_masses_by_direction_mₑ": {"along c": 0.8, "along a": 1.3, "along b": 1.9}, "hole_density_of_states_mass_mₑ": 5.3, "effective_density_of_valence_states_at_300_K_per_cm3": 3.1e+20, "valence_top_at": "Γ", "distance_to_the_next_valence_band_eV": 0.0}, "measured": ["Measured on CuInS2 (I-42d): electron mass 0.16 m_e.", "Measured on CuInS2 (roquesite, I-42d): hole mass 1.3 m_e (Hall effect)."], "ground_state": {"method": "r²SCAN", "program": "dft", "energy_above_hull_meV_per_atom": 66, "magnetic_order": "none"}, "notes_on_the_results": {"notes": ["The gap of these bands, 0.69 eV, is well under HSE06's with spin–orbit coupling, 1.28, so a light band's mass is probably too light.", "The remaining notes are on the crystal's structure and ground state.", "The crystal lies 66 meV per atom above another structure of this formula, a measured one (COD 9009929) in space group I-42d."], "on_the_method": {"known_error": "These bands' gap is far from HSE06's, which our tests don't cover, and a light band's mass can then be off by a factor of two or more."}}, "run_times": {"this_property": ["r²SCAN single point with band energies, 6 runs (16 atoms, 80 k-points): from 7 s (bands at 42 k-points) to 27 s (bands at 320 k-points) on 16 vCPUs (AMD EPYC), summing to 1.9 min.", "BoltzTraP2, band interpolation and Boltzmann transport (16 atoms, 8 bands, 738 irreducible k-points): 13 s on 4 vCPUs (AMD EPYC).", "Together these used 32 vCPU-minutes."]}}